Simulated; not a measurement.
{"formula": "C12H12Cl4CuN2", "space_group": "P-1", "property": "refractive index and optical absorption", "method": {"name": "r²SCAN+rVV10 by independent particles, moved to HSE06's gap, without excitons, local fields, phonons or spin–orbit coupling", "program": "dft", "known_error": "We have no test on magnets, and in our tests on 54 other crystals with direct gaps over 1.2 eV, it missed the refractive index measured below the gap by 3% on average."}, "notes": ["In a magnet one shift for all transitions is crude, and those within an ion's own shell, which colour many such crystals, are missing. Local fields, which are strong in a molecule or a molecular ion, would lower the index most along its bonds, and can halve the birefringence.", "The onsets share the error of HSE06's gap. In our tests on 44 magnetic insulators of 3d metals, HSE06 missed the measured gap, mostly an edge of absorption, by 0.7 eV on average, and was usually too wide.", "The remaining notes are on the crystal's structure and ground state.", "r²SCAN binds monovalent Cu in halides too weakly against divalent Cu and the metal, by 0.3 to 0.5 eV for each Cu atom in our tests against measurement. So it makes the real CuCl, CuBr and CuI unstable, and halides with less Cu too stable.", "Without a U, the gap in r²SCAN+rVV10 of a compound with moments on an open d shell can be several times too narrow.", "r²SCAN+rVV10 can choose the wrong magnetic order, or give one to a crystal that really has none."], "values": {"refractive_index_at_long_wavelengths": 1.92, "electronic_permittivity": 3.7, "refractive_index_at_589_nm": 2.05, "refractive_index_at_589_nm_by_polarisation": {"at 32° from a": 1.65, "at 24° from c": 2.04, "at 28° from b": 2.39}, "birefringence_at_long_wavelengths": 0.561, "birefringence_at_589_nm": 0.732, "abbe_number": null, "onset_of_direct_absorption_at_1_per_μm_eV": 2.42, "onset_above_band_gap_eV": 0.03, "onset_of_direct_absorption_at_10_per_μm_eV": 3.37, "direct_absorption_at_589_nm_per_μm": 0, "efficiency_of_an_ideal_solar_cell_0.5_μm_thick_by_direct_absorption_percent": 6.5}, "structure": {"cell": {"a": 6.703, "b": 7.12, "c": 8.047, "alpha": 70.63, "beta": 73.48, "gamma": 78.43}, "sites": [["N", "2i", 0.2149, 0.5368, 0.7279], ["H", "2i", 0.1251, 0.7196, 0.4947], ["H", "2i", 0.1587, 0.6491, 0.7896], ["H", "2i", 0.2593, 0.4561, 0.3352], ["H", "2i", 0.3136, 0.3517, 0.9547], ["H", "2i", 0.4261, 0.1352, 0.3299], ["H", "2i", 0.4601, 0.0733, 0.8167], ["Cu", "1a", 0, 0, 0], ["C", "2i", 0.1967, 0.5719, 0.5582], ["C", "2i", 0.272, 0.4245, 0.4734], ["C", "2i", 0.3055, 0.3624, 0.8198], ["C", "2i", 0.3679, 0.2391, 0.5633], ["C", "2i", 0.3836, 0.2103, 0.7409], ["C", "2i", 0.4498, 0.0908, 0.4663], ["Cl", "2i", 0.0755, 0.0576, 0.2372], ["Cl", "2i", 0.2404, 0.723, 0.0262]], "relaxed_in": "r²SCAN+rVV10", "starting_structure": "a measured one from the Crystallography Open Database"}, "ground_state": {"method": "r²SCAN+rVV10", "program": "dft", "energy_above_hull_meV_per_atom": 183, "magnetic_order": "antiferromagnetic"}, "notes_on_the_results": {"notes": ["Every transition is moved up by 1.10 eV, which makes the least direct gap 2.41 eV, as in HSE06. That is also its band gap, to within 0.02 eV.", "The transition across r²SCAN+rVV10's least direct gap is forbidden or nearly so: its Kane energy 2|p|²/m is under 0.01 eV. The first transition at that point whose mean Kane energy is 1 eV or more lies 1.14 eV higher.", "Some polarisation reaches 1 per μm at 2.41 eV, and each has done so by 3.25 eV. But they don't all reach it at once until 3.41 eV.", "Up to 9 eV, the mean ε₂, smoothed by 0.1 eV, has peaks of 4.6 at 3.6 eV, 3.4 at 5.1 eV, 2.3 at 7.0 eV and 1.8 at 8.3 eV.", "The mean index rises by 0.0115 from 656 to 486 nm, for an Abbe number of 91.2, which doesn't count, since the crystal absorbs at or near those wavelengths.", "Sunlight (AM1.5G) offers 7.6 mA/cm² above the band gap of 2.39 eV, of which a film 500 nm thick on a mirror, with no reflection at its front, absorbs 3.4. With only the radiative loss of a perfect absorber with that gap, a film's efficiency would be 6.5%."]}, "run_times": {"this_property": ["HSE06 single point with band energies (62 atoms, 12 k-points, bands at 6 k-points, spin-polarised): 64 s on 32 vCPUs (AMD EPYC).", "r²SCAN+rVV10 single point with independent-particle optics (62 atoms, 72 k-points, 36-point k-mesh for the optics, 277 bands, k·p interpolation between the k-points, spin-polarised): 3.3 min on 16 vCPUs (AMD EPYC).", "r²SCAN+rVV10 single point with independent-particle optics (62 atoms, 72 k-points, 1 k-point for the optics, 76 empty bands, spin-polarised): 2.8 min on 16 vCPUs (AMD EPYC).", "Together these used 2.2 vCPU-hours."]}}